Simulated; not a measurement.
{"formula": "In4Se3", "space_group": "Pnnm", "property": "sound speeds, the Debye temperature, and rough estimates of the thermal conductivity", "method": {"name": "Christoffel's equation for sound, starting from the crystal as relaxed in LDA", "program": "dft", "run_in": "LDA", "by_quantity": ["Debye temperature, longitudinal speed of sound, transverse speed of sound: LDA, from the elastic constants"], "in_general": "The elastic constants, from strained cells in the ground state's own method, give the speeds and the Debye temperature. Cahill's model gives the conductivity of a glass, and Slack's formula a rough one for the crystal, with no scattering calculated and the anharmonicity guessed from Poisson's ratio. In our test on 51 measured crystals, with r²SCAN's elastic constants, Slack's was typically off by a factor of 2.6, either way. The ground state's own program gives the stresses. Our own scripts fit the elastic constants to them, and apply the published formulas."}, "structure": {"cell": {"a": 12.104, "b": 14.751, "c": 4.082}, "sites": [["In", "4g", 0.0239, 0.1842, 0], ["In", "4g", 0.1022, 0.4238, 0], ["In", "4g", 0.1435, 0.0265, 0], ["In", "4g", 0.1603, 0.7064, 0], ["Se", "4g", 0.3441, 0.4151, 0], ["Se", "4g", 0.3524, 0.089, 0], ["Se", "4g", 0.3624, 0.7699, 0]], "relaxed_in": "LDA", "starting_structure": "a calculated one from the Materials Project"}, "values": {"longitudinal_sound_speed_of_a_polycrystal_in_km/s": 3.23, "shear_sound_speed_of_a_polycrystal_in_km/s": 1.76, "Debye_mean_of_the_sound_speeds_in_km/s": 1.94, "highest_sound_speed_in_any_direction_in_km/s": 3.63, "lowest_sound_speed_in_any_direction_in_km/s": 1.31, "acoustic_impedance_of_a_polycrystal_in_MRayl": 20.5, "Debye_temperature_from_the_elastic_constants_in_K": 194, "least_lattice_thermal_conductivity_at_300_K_by_Cahill's_model_in_W/(m_K)": 0.41, "lattice_thermal_conductivity_at_300_K_by_Slack's_formula_in_W/(m_K)": 0.8}, "notes_on_the_results": {"notes": ["Sound, from the elastic constants by the DFT code's LDA: in a polycrystal 3.23 km/s lengthwise and 1.76 in shear, from a bulk modulus of 40.1 GPa, a shear modulus of 19.5 GPa and a density of 6.34 g/cm³. Its acoustic impedance is 20.5 MRayl.", "The three waves' speeds in km/s are 3.33, 1.76 and 1.67 along a; 2.77, 2.28 and 1.76 along b; 3.38, 2.28 and 1.67 along c. Over all directions they range from 1.31 to 3.63.", "Debye temperature: 194 K, from a mean speed of 1.94 km/s, which is over the single crystal's directions and weights the slowest waves most.", "Cahill's model gives 0.41 W/(m K) at 300 K for the conductivity that its lattice would have as a glass, which is roughly the least that it could have.", "Slack's formula gives 0.83 W/(m K) at 300 K, for 28 atoms in the primitive cell and a Grüneisen parameter of 1.71, which is only guessed from Poisson's ratio, 0.29. No scattering of phonons was calculated."]}, "run_times": {"this_calculation": ["LDA relaxation in a fixed cell for the elastic constants, 7 runs (28 atoms, 375 k-points): from 2.2 min (5 steps) to 20 min (7 steps) on 16 vCPUs, summing to 49 min.", "LDA single point for the elastic constants (28 atoms, 375 k-points): 33 s on 16 vCPUs (AMD EPYC).", "Together these used 13 vCPU-hours."]}}